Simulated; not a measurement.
{"material": "amorphous B₀.₅Zr₀.₅O₁.₀₇N₀.₄₆ on 4H-SiC", "family": "amorphous insulators on GaN and silicon carbide", "design": {"channel": "4H-SiC", "host": "Zr", "guest": "B", "share": 0.5, "nitrogen": 0.3}, "what": "one cell of amorphous B₀.₅Zr₀.₅O₁.₀₇N₀.₄₆", "formula": "Zr23B23N21O49", "method": "Quenched from the melt with the learned potential PET-MAD, which also gave the vibrations, and relaxed with its cell in r²SCAN (our DFT code). The gap with vibrations is from one snapshot, so its difference from the gap at rest is noisy. A gap is at Γ. It passes over one filled level for every 20 anions, and up to as many empty ones that are spread over fewer than ten atoms. The optical permittivity is from r²SCAN in VASP.", "check_against_measurements": {"summary": "Barriers for holes were compared with 18 photoemission values from three groups, mostly of simple oxides on GaN. A change of insulator within one group's values was 0.63 eV off, against 1.03 eV for predicting no change, but among the metal oxides alone it was hardly better than predicting no change. Barriers for electrons failed the same check (1.6 eV off, no better than no change), and oxynitrides, the interface's own dipole and the other properties are unchecked.", "properties": {"barrier for holes": {"bar": "missed, with an error in a change of 0.63 eV, where 0.5 was allowed and predicting no change gives 1.03", "least_change_taken_as_resolved": "0.65 eV"}}, "failed": {"barrier for electrons": "an error in a change of 1.63 eV, against a bar of 0.50 and 1.60 for predicting no change"}}, "known_limit": "Against 12 measured cases on GaN and SiC, ten of this method's conduction edges were within about 0.8 eV, as often high as low. MgO's was about 3 eV too low, and that of an oxide of Al and Ti 1.5 eV too high. So a change in the barrier for electrons between insulators was no better than predicting none.", "caveats": ["By our own rule, a cell is partly crystallised if its cations' strongest Bragg peak is over half a perfect crystal's. Glassy ones have 0.15 to 0.4 of it, and some lie between.", "The hybrid's gaps of these glasses can miss those of real films by about 2 eV either way. Silica's is 9.9 eV against a measured 8.9 (Afanas'ev and Stesmans, 2000), and MgO's barriers on GaN are 2.3 eV for holes and 0.1 for electrons, against a measured 1.2 and 2.8 (Supardan and colleagues, 2019)."], "quench_ps": 14.1, "partly_crystallised": false, "density_g_cm3": 3.656, "optical_permittivity_zz": 3.813, "gap_ev": {"r2scan": 3.652, "hse06": 4.563, "dielectric_dependent_pbe0": 5.425, "dielectric_dependent_pbe0_with_vibrations": 5.306}, "cations": {"B": {"anions_around": 2.826, "median_bond_angstrom": 1.398}, "Zr": {"anions_around": 6.348, "median_bond_angstrom": 2.151}}, "largest_force_left_ev_angstrom": 0.05, "structure_from_learned_potential": {"lattice_angstrom": [[11.633, 0.0, 0.0], [0.0, 11.633, 0.0], [0.0, 0.0, 11.633]], "sites_fractional": [["N", 0.2244, 0.1282, 0.0595], ["O", 0.3211, 0.7121, 0.5838], ["O", 0.964, 0.2977, 0.3349], ["N", 0.9102, 0.977, 0.8186], ["B", 0.2748, 0.8873, 0.844], ["B", 0.1876, 0.6755, 0.1508], ["B", 0.5755, 0.084, 0.1504], ["B", 0.1655, 0.225, 0.0808], ["N", 0.2087, 0.5639, 0.1986], ["Zr", 0.4247, 0.1975, 0.5847], ["O", 0.5131, 0.1972, 0.4331], ["Zr", 0.9961, 0.4645, 0.7443], ["Zr", 0.204, 0.9664, 0.1207], ["O", 0.0825, 0.6199, 0.7291], ["B", 0.0215, 0.9774, 0.77], ["Zr", 0.8457, 0.1082, 0.9197], ["B", 0.3795, 0.6077, 0.5943], ["O", 0.0071, 0.3681, 0.5269], ["O", 0.0482, 0.6807, 0.5062], ["B", 0.8419, 0.3287, 0.8951], ["O", 0.3649, 0.7624, 0.3481], ["B", 0.0302, 0.7814, 0.0343], ["O", 0.5635, 0.7412, 0.2214], ["B", 0.7666, 0.5365, 0.8755], ["O", 0.8049, 0.9775, 0.042], ["O", 0.5962, 0.2759, 0.8897], ["B", 0.3539, 0.4079, 0.4053], ["Zr", 0.3023, 0.4063, 0.7891], ["O", 0.9673, 0.7726, 0.9389], ["O", 0.6619, 0.076, 0.8946], ["N", 0.1028, 0.6819, 0.0623], ["O", 0.3129, 0.939, 0.2527], ["O", 0.3598, 0.0425, 0.5406], ["B", 0.4957, 0.2503, 0.8305], ["O", 0.8707, 0.5372, 0.6405], ["O", 0.2175, 0.8831, 0.5195], ["N", 0.4585, 0.1401, 0.8792], ["O", 0.6866, 0.5774, 0.39], ["O", 0.0453, 0.498, 0.9093], ["Zr", 0.6144, 0.8981, 0.291], ["Zr", 0.6698, 0.8452, 0.5794], ["Zr", 0.202, 0.0282, 0.6273], ["O", 0.8305, 0.4389, 0.8434], ["Zr", 0.7708, 0.4886, 0.2573], ["N", 0.7835, 0.6385, 0.8082], ["O", 0.4628, 0.4286, 0.9877], ["O", 0.2473, 0.2853, 0.8927], ["N", 0.7048, 0.8001, 0.9926], ["Zr", 0.1586, 0.6429, 0.8869], ["O", 0.1444, 0.3935, 0.702], ["Zr", 0.1627, 0.2859, 0.5544], ["B", 0.5788, 0.1524, 0.9398], ["Zr", 0.2687, 0.1199, 0.8755], ["O", 0.4982, 0.9959, 0.3814], ["N", 0.6155, 0.119, 0.2655], ["O", 0.8191, 0.1335, 0.2447], ["O", 0.5673, 0.7893, 0.4373], ["O", 0.9079, 0.2578, 0.8281], ["Zr", 0.9123, 0.2783, 0.1591], ["B", 0.2958, 0.5258, 0.2589], ["O", 0.46, 0.6332, 0.0068], ["Zr", 0.616, 0.6609, 0.0708], ["O", 0.4703, 0.5905, 0.5211], ["B", 0.8372, 0.9555, 0.4134], ["O", 0.9358, 0.9618, 0.3681], ["O", 0.0971, 0.0567, 0.264], ["N", 0.7819, 0.8596, 0.1983], ["O", 0.5509, 0.9725, 0.1361], ["Zr", 0.5267, 0.9948, 0.7716], ["O", 0.4536, 0.3138, 0.7415], ["N", 0.722, 0.315, 0.2232], ["N", 0.3315, 0.9671, 0.7704], ["Zr", 0.1493, 0.7544, 0.6198], ["B", 0.7165, 0.1965, 0.2518], ["O", 0.2445, 0.7748, 0.1777], ["O", 0.8713, 0.7239, 0.3328], ["B", 0.813, 0.7419, 0.2341], ["O", 0.3435, 0.5278, 0.6689], ["N", 0.1, 0.3125, 0.1108], ["O", 0.886, 0.4733, 0.4028], ["O", 0.6924, 0.5235, 0.9654], ["B", 0.8111, 0.6318, 0.6885], ["B", 0.4075, 0.5318, 0.9736], ["Zr", 0.8083, 0.8187, 0.8507], ["B", 0.1042, 0.0871, 0.3721], ["B", 0.9535, 0.3739, 0.4207], ["B", 0.5372, 0.1089, 0.3654], ["N", 0.1213, 0.1218, 0.4786], ["N", 0.2932, 0.5399, 0.9164], ["N", 0.3174, 0.3343, 0.4803], ["Zr", 0.8896, 0.6358, 0.4787], ["B", 0.7537, 0.875, 0.0738], ["O", 0.2571, 0.9188, 0.9602], ["N", 0.7933, 0.7244, 0.6082], ["Zr", 0.3943, 0.8753, 0.4959], ["N", 0.3828, 0.486, 0.3224], ["N", 0.9167, 0.4603, 0.1529], ["O", 0.6808, 0.8943, 0.7502], ["O", 0.7788, 0.6516, 0.1688], ["N", 0.7303, 0.9491, 0.4479], ["B", 0.3133, 0.8226, 0.2653], ["Zr", 0.5306, 0.6284, 0.3658], ["O", 0.0391, 0.882, 0.1041], ["O", 0.1082, 0.0577, 0.7957], ["O", 0.2247, 0.7861, 0.8056], ["Zr", 0.629, 0.3664, 0.054], ["O", 0.9558, 0.1219, 0.0649], ["O", 0.0616, 0.9031, 0.6806], ["Zr", 0.0672, 0.4833, 0.0863], ["Zr", 0.918, 0.9979, 0.1857], ["O", 0.577, 0.1699, 0.0656], ["O", 0.5546, 0.1101, 0.6599], ["O", 0.6096, 0.5068, 0.1697], ["O", 0.5024, 0.8734, 0.6317], ["N", 0.794, 0.2924, 0.0009], ["N", 0.259, 0.1948, 0.6714]]}, "structure_after_r2scan": {"lattice_angstrom": [[11.484, -0.116, -0.133], [-0.116, 11.704, -0.043], [-0.133, -0.043, 11.575]], "sites_fractional": [["N", 0.2283, 0.1304, 0.0666], ["O", 0.3162, 0.7082, 0.5849], ["O", 0.9766, 0.3046, 0.3454], ["N", 0.9078, 0.9801, 0.8147], ["B", 0.272, 0.8892, 0.8466], ["B", 0.2012, 0.6789, 0.1362], ["B", 0.576, 0.0849, 0.1533], ["B", 0.1701, 0.2279, 0.0828], ["N", 0.2184, 0.57, 0.1879], ["Zr", 0.4248, 0.1995, 0.5802], ["O", 0.5149, 0.2002, 0.4305], ["Zr", 0.9869, 0.4553, 0.7343], ["Zr", 0.2117, 0.9686, 0.128], ["O", 0.0807, 0.6131, 0.7222], ["B", 0.0195, 0.9792, 0.7672], ["Zr", 0.8475, 0.1092, 0.9164], ["B", 0.3786, 0.6078, 0.5972], ["O", 0.9907, 0.3653, 0.5452], ["O", 0.0379, 0.6842, 0.5059], ["B", 0.8411, 0.3309, 0.8946], ["O", 0.3617, 0.7493, 0.3487], ["B", 0.0351, 0.7839, 0.0317], ["O", 0.5641, 0.7389, 0.2228], ["B", 0.7618, 0.5344, 0.8746], ["O", 0.8096, 0.9712, 0.0341], ["O", 0.6011, 0.2742, 0.8905], ["B", 0.3512, 0.4064, 0.4014], ["Zr", 0.3016, 0.3967, 0.7844], ["O", 0.9595, 0.7792, 0.9433], ["O", 0.6618, 0.0764, 0.896], ["N", 0.1095, 0.6855, 0.0517], ["O", 0.3039, 0.93, 0.2767], ["O", 0.357, 0.044, 0.5368], ["B", 0.4982, 0.249, 0.8297], ["O", 0.8609, 0.5416, 0.6402], ["O", 0.2136, 0.8818, 0.5202], ["N", 0.4588, 0.1411, 0.8788], ["O", 0.6939, 0.5856, 0.3929], ["O", 0.0381, 0.4953, 0.904], ["Zr", 0.6156, 0.8982, 0.2912], ["Zr", 0.6687, 0.851, 0.5816], ["Zr", 0.2006, 0.0285, 0.6255], ["O", 0.8211, 0.4368, 0.8377], ["Zr", 0.7775, 0.4916, 0.2574], ["N", 0.777, 0.638, 0.8117], ["O", 0.4625, 0.4207, 0.9871], ["O", 0.2467, 0.2802, 0.8944], ["N", 0.6948, 0.7989, 0.9927], ["Zr", 0.1621, 0.6329, 0.879], ["O", 0.1418, 0.3891, 0.7015], ["Zr", 0.1553, 0.284, 0.5499], ["B", 0.5797, 0.1521, 0.941], ["Zr", 0.2676, 0.1168, 0.882], ["O", 0.503, 0.9982, 0.3827], ["N", 0.6215, 0.1213, 0.2675], ["O", 0.8272, 0.1358, 0.2451], ["O", 0.5659, 0.7935, 0.4363], ["O", 0.9077, 0.2618, 0.8267], ["Zr", 0.9195, 0.2809, 0.1626], ["B", 0.3015, 0.5282, 0.2535], ["O", 0.4538, 0.6236, 0.012], ["Zr", 0.6135, 0.657, 0.0712], ["O", 0.4722, 0.595, 0.5257], ["B", 0.8444, 0.9543, 0.4128], ["O", 0.9422, 0.9614, 0.3649], ["O", 0.0994, 0.0596, 0.2604], ["N", 0.7819, 0.8612, 0.1961], ["O", 0.5409, 0.9754, 0.1404], ["Zr", 0.5238, 0.996, 0.7705], ["O", 0.4568, 0.311, 0.7394], ["N", 0.7317, 0.3169, 0.2277], ["N", 0.3269, 0.9667, 0.7701], ["Zr", 0.1445, 0.7534, 0.6198], ["B", 0.7244, 0.1987, 0.2542], ["O", 0.2667, 0.7763, 0.1608], ["O", 0.8734, 0.7276, 0.3322], ["B", 0.8146, 0.745, 0.232], ["O", 0.3459, 0.5265, 0.672], ["N", 0.1035, 0.3154, 0.1103], ["O", 0.8849, 0.4742, 0.409], ["O", 0.6901, 0.5206, 0.9659], ["B", 0.8048, 0.6338, 0.6928], ["B", 0.4038, 0.5211, 0.9751], ["Zr", 0.8032, 0.8186, 0.8539], ["B", 0.1013, 0.0845, 0.3711], ["B", 0.9504, 0.377, 0.4312], ["B", 0.5425, 0.1107, 0.3663], ["N", 0.1136, 0.1185, 0.4794], ["N", 0.2894, 0.5255, 0.916], ["N", 0.3126, 0.3326, 0.4753], ["Zr", 0.874, 0.6401, 0.4805], ["B", 0.7512, 0.8735, 0.0715], ["O", 0.2572, 0.9285, 0.9619], ["N", 0.7872, 0.7288, 0.6158], ["Zr", 0.3889, 0.8779, 0.4901], ["N", 0.3849, 0.4849, 0.3214], ["N", 0.9249, 0.4631, 0.1583], ["O", 0.676, 0.897, 0.7534], ["O", 0.7816, 0.6531, 0.1656], ["N", 0.7368, 0.9472, 0.4477], ["B", 0.315, 0.8143, 0.2668], ["Zr", 0.5316, 0.63, 0.3702], ["O", 0.0484, 0.8827, 0.106], ["O", 0.1074, 0.0623, 0.792], ["O", 0.2224, 0.7849, 0.8138], ["Zr", 0.6314, 0.3639, 0.0543], ["O", 0.9582, 0.1241, 0.0641], ["O", 0.0596, 0.9024, 0.6812], ["Zr", 0.0708, 0.4848, 0.0805], ["Zr", 0.9215, 0.9987, 0.1821], ["O", 0.5808, 0.1691, 0.0674], ["O", 0.5531, 0.1102, 0.6595], ["O", 0.6134, 0.5029, 0.1708], ["O", 0.4976, 0.8772, 0.6273], ["N", 0.8004, 0.2968, 0.0032], ["N", 0.2572, 0.1984, 0.6643]]}, "run_times": ["r²SCAN and HSE06 on the channel's crystal in our DFT code (8 atoms): 8 s on 16 vCPUs (Intel Xeon).", "melt, quench and vibrations of the glass with PET-MAD, 6 runs (116 atoms): 2,058 to 3,428 s each on 4 vCPUs (AMD EPYC).", "r²SCAN relaxation of the glass in our DFT code, 6 runs (116 atoms): 168 to 558 s each on 16 vCPUs (AMD EPYC, Intel Xeon).", "levels of the glass in our DFT code, once with HSE06 and twice with dielectric-dependent PBE0, 6 runs (116 atoms): 211 to 579 s each on 16 vCPUs (AMD EPYC, Intel Xeon).", "melt and quench of the insulator on the channel with PET-MAD, 10 runs (289 atoms): 886 to 1,670 s each on 16 vCPUs (AMD EPYC, Intel Xeon).", "r²SCAN relaxation of the stack in our DFT code, 10 runs (385 atoms): 208 to 680 s each on 16 vCPUs (AMD EPYC, Intel Xeon)."]}